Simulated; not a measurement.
{"formula": "BaPdScSe3", "space_group": "P2_1/m", "property": "band gap", "method": {"name": "HSE06, without phonons or spin–orbit coupling", "program": "dft", "known_error": "In our tests HSE06 closed several narrow gaps, of up to 0.3 eV, and an optical one of 0.75 eV. A zero can also be false where the real crystal has a lower symmetry."}, "notes": ["The calculation keeps the crystal's symmetry, so it could miss a gap that needs orbitals or charges to order, or atoms to pair."], "values": {"band_gap_eV": 0.0}, "structure": {"cell": {"a": 8.36, "b": 4.033, "c": 9.325, "beta": 107.25}, "sites": [["Ba", "2e", 0.2101, 0.25, 0.2491], ["Pd", "2e", 0.0972, 0.25, 0.5774], ["Sc", "2e", 0.6809, 0.25, 0.1543], ["Se", "2e", 0.1091, 0.25, 0.8689], ["Se", "2e", 0.544, 0.25, 0.8511], ["Se", "2e", 0.7445, 0.25, 0.4553]], "relaxed_in": "r²SCAN+rVV10", "starting_structure": "a calculated one from the Alexandria database"}, "ground_state": {"method": "r²SCAN+rVV10", "program": "dft", "energy_above_hull_meV_per_atom": 59, "band_gap_eV": 0.0, "magnetic_order": "none"}, "run_times": {"this_property": ["HSE06 single point with band energies (12 atoms, 48 k-points, bands at 8 k-points): 34 s on 16 vCPUs (AMD EPYC).", "HSE06 single point (12 atoms, 48 k-points): 25 s on 16 vCPUs (AMD EPYC).", "Together these used 16 vCPU-minutes."]}}